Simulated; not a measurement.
{"formula": "Zr5Ga3", "space_group": "P6_3/mcm", "property": "surface energy and work function", "of": {"face": "(0 0 0 1)", "terminations": ["Zr3Ga3, with 2 Zr at 1.44 Å beneath it as cut", "2 Zr, with Zr3Ga3 at 1.44 Å beneath it as cut"]}, "method": {"name": "r²SCAN on a slab", "program": "dft", "known_error": "In our r²SCAN tests on four faces of Fe and Ni, work functions were 0.25 to 1.0 eV too low, and Fe's mean surface energy matched measurement; other magnets' are untested."}, "notes": ["The slab was started in the crystal's magnetic order, and no other was tried at the face.", "The surface stress is rough: in our test on one face of a metal, it went from 0.8 to 1.9 N/m with the mesh and the thickness.", "The cut breaks 24.7 Zr–Zr (2.88 to 3.49 Å) and 21.2 Zr–Ga (2.88 to 3.13 Å) bonds per nm², for the two new faces together.", "The slab's two sides differ, so its energy and stress are their means, and any pair of numbers is in the order of the terminations.", "The slab is bare and stoichiometric. A learned potential (PET-OMat) chose its cut and starting positions, from which r²SCAN relaxed it, with its middle held. A reconstruction may have been missed, and no other thickness was tried."], "caution": "The crystal's structure or ground state is in some doubt; see the notes after the results.", "values": {"mean_surface_energy_J_per_m2": 1.72, "work_function_eV": [4.13, 3.01], "mean_tensile_surface_stress_averaged_over_directions_N_per_m": 0.6, "outer_atoms_move_out_from_slab_middle_A": [{"Zr": -0.24, "Ga": -0.1}, {"Zr": -0.12}]}, "structure": {"cell": {"a": 8.091, "c": 5.768}, "sites": [["Zr", "4d", "1/3", "2/3", 0], ["Zr", "6g", 0.2429, 0, 0.25], ["Ga", "6g", 0.6079, 0, 0.25]], "relaxed_in": "r²SCAN", "starting_structure": "a calculated one from the Materials Project", "slab": {"atoms": 32, "thickness_A": 11.5, "surface_cell": {"a": 8.09, "b": 8.09, "gamma": 120.0}}}, "ground_state": {"method": "r²SCAN", "program": "dft", "energy_above_hull_meV_per_atom": 4, "magnetic_order": "ferromagnetic"}, "notes_on_the_results": {"notes": ["Another cut of this face gives 1.71 J/m².", "The remaining notes are on the crystal's structure and ground state.", "Learned potentials relaxed some other structures of this formula and put them higher, and DFT didn't calculate them, so one may still be lower.", "DFT often gives a metal weak moments that the real one lacks, so this one's may not be real."]}, "run_times": {"this_property": ["The learned potential PET-OMat, first guess at the structure, which DFT may not use (16 atoms): 9 s on 4 vCPUs (AMD EPYC).", "The learned potential PET-OMat, screening and relaxations of candidate slabs, 4 runs (at most 96 atoms): from 54 s (1 face) to 6.1 min (12 faces) on 16 vCPUs (AMD EPYC), summing to 9.8 min.", "r²SCAN relaxation in a fixed cell, 5 runs (spin-polarised, cell with vacuum): from 63 s (32 atoms, 25 k-points, 5 steps) to 7.7 min (48 atoms, 20 k-points, 6 steps) on 16 vCPUs (AMD EPYC), summing to 18 min.", "r²SCAN single point, 9 runs (spin-polarised): from 24 s (16 atoms, 588 k-points) to 14 min (48 atoms, 42 k-points, cell with vacuum) on 16 vCPUs (AMD EPYC), summing to 33 min.", "Together these used 16 vCPU-hours.", "These runs were for 5 cuts of its faces together."]}}